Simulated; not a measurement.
{"formula": "RbRuF6", "space_group": "R-3m", "property": "dielectric response", "method": {"name": "r²SCAN finite displacements for the vibrations and the Born charges, by forces and Berry phases, and HSE06 perturbation theory for the electronic permittivity, at 0 K, in its magnetic order", "program": "dft", "known_error": "In our tests of this method on magnetic insulators in which HSE06 gave a value, most of them with a U, the electronic permittivity was typically 5% from the measured one (12 crystals, whose mean errors reached 10%), and the static one typically 7% (15, many measured at room temperature, whose mean errors reached 21%), but no tested crystal had a moment on a 4d or 5d metal."}, "notes": ["Perturbation theory here doesn't take r²SCAN with spin, so the electronic permittivity is HSE06's, on the same structure.", "The indices and the reflectance, at normal incidence, hold well below the gap and above the vibrations, and the polarisability is by Clausius and Mossotti's relation. A single permittivity is a mean over directions, and the single index and the reflectance follow from the mean electronic permittivity. The principal indices are listed lowest first, and the birefringence is their spread.", "Tensors have x along a and y in the plane of a and b, and a Born tensor is that of the atom at its site's listed position, with a row for each direction of the field.", "The listed frequencies are harmonic, at Γ and transverse, with each degenerate set given once, and a negative one is imaginary. Stability away from Γ wasn't calculated.", "The remaining notes are on the crystal's structure and ground state.", "r²SCAN can choose the wrong magnetic order, or give one to a crystal that really has none."], "caution": "Some of these results are doubtful; see the notes after them.", "structure": {"cell": {"a": 7.708, "c": 7.566}, "sites": [["Rb", "3a", 0, 0, 0], ["Ru", "3b", 0, 0, 0.5], ["F", "18h", 0.113, 0.887, 0.6456]], "relaxed_in": "r²SCAN", "starting_structure": "a calculated one from the Materials Project"}, "values": {"static_permittivity": null, "electronic_permittivity": 2.28, "ionic_permittivity": null, "refractive_index": 1.51, "principal_refractive_indices": [1.5, 1.5, 1.528], "birefringence": 0.028, "reflectance_below_the_gap": 0.041, "electronic_polarisability_Å3_per_formula_unit": 9.25, "static_permittivity_tensor": null, "electronic_permittivity_tensor": [[2.25, 0, 0], [0, 2.25, 0], [0, 0, 2.33]], "born_charges_e": [{"site": "Rb", "mean": 1.37, "tensor": [[1.35, 0, 0], [0, 1.35, 0], [0, 0, 1.39]]}, {"site": "Ru", "mean": 4.18, "tensor": [[4.04, 0, 0], [0, 4.04, 0], [0, 0, 4.44]]}, {"site": "F", "mean": -0.92, "tensor": [[-1.13, 0.4, -0.55], [0.4, -0.67, 0.31], [-0.56, 0.32, -0.97]]}], "infrared_active_frequencies_cm-1": [79, 87, 210, 267, 289, 637, 641], "permittivity_that_each_adds": null, "other_optical_frequencies_cm-1": [-40, 76, 211, 257, 259, 579, 654], "highest_polar_longitudinal_frequency_cm-1": 708}, "ground_state": {"method": "r²SCAN", "program": "dft", "energy_above_hull_meV_per_atom": 0, "magnetic_order": "antiferromagnetic"}, "notes_on_the_results": {"notes": ["The static permittivity is too unsure to count as a result. A vibration at Γ is imaginary, at 40i cm⁻¹, so in r²SCAN the crystal would distort, unless zero-point motion or heat holds it. The ions' response holds only at a minimum. Moving the atoms along the vibration at 40i cm⁻¹ would lower the space group to R-3. As calculated, the static permittivity would be 4.82 in the plane of a and b and 5.09 along c, with a mean of 4.91.", "The lowest optical vibration's kinetic energy is 100% F, and the highest one's 100% F.", "The structure's symmetry forbids piezoelectricity.", "For comparison, the crystal was relaxed again and calculated wholly in PBEsol, with a U of 3.5 eV on Ru. Its volume there is 2.5% larger. Its gap on the k-mesh is then 2.41 eV. That gives a mean electronic permittivity of 2.40 and a static one of 6.18, with the lowest vibration at 22i cm⁻¹. That relaxation, and any run in PBEsol with phonons or Berry phases, count in this record's times, but not in its values.", "The remaining notes are on the crystal's structure and ground state.", "Without a U, the gap in r²SCAN of a compound with moments on an open d shell can be several times too narrow.", "The ground state leaves out spin–orbit coupling, which is strong on Ru, and can change or remove the moments, and with them the order and any gap."]}, "run_times": {"this_property": ["r²SCAN finite-difference Γ-point phonons with their ground state (16 atoms, 4×4×4 k-mesh, spin-polarised): 53 s on 16 vCPUs (AMD EPYC).", "r²SCAN single point with Berry-phase polarisation (16 atoms, 5×5×5 k-mesh, spin-polarised): 9 s on 4 vCPUs (AMD EPYC).", "r²SCAN single point with Berry-phase polarisation, 6 runs (16 atoms, 5×5×5 k-mesh, spin-polarised): 10 to 27 s each on 16 vCPUs, summing to 92 s.", "HSE06 single point (16 atoms, 3×3×3 k-mesh, spin-polarised): 16 s on 16 vCPUs (AMD EPYC).", "HSE06 DFPT permittivity and Born charges with their ground state (16 atoms, 3×3×3 k-mesh, further k-points of its own for the field's response, spin-polarised): 3.6 min on 32 vCPUs (Intel Xeon).", "PBEsol+U single point, 2 runs (16 atoms, spin-polarised): 11 s (50 k-points) and 12 s (175 k-points) on 4 vCPUs (Intel Xeon).", "PBEsol+U relaxation (16 atoms, 50 k-points, spin-polarised, 5 steps): 18 s on 4 vCPUs (Intel Xeon Platinum 8259CL).", "PBEsol+U single point with band energies, 2 runs (16 atoms, 175 k-points, spin-polarised): 16 s (bands at 33 k-points) and 20 s (bands at 50 k-points) on 4 vCPUs (Intel Xeon 6975P-C).", "PBEsol+U DFPT Γ-point phonons, permittivity and Born charges with their ground state (16 atoms, 4×4×4 k-mesh, further k-points of its own for the field's response, spin-polarised): 58 s on 16 vCPUs (Intel Xeon).", "Together these used 3.0 vCPU-hours."]}}